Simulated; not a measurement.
{"formula": "Ba2SrAl2Ge2", "space_group": "Immm", "property": "relaxed structure and formation energy", "method": {"name": "r²SCAN", "program": "dft", "known_error": "On alloys and other crystals with few anions or none in our tests, it missed measured formation enthalpies by 0.05 eV per atom and volumes by 1.5% on average. Its competing phases and elements may have used one too. Put on one zero, their energies agreed within 0.13 meV per atom in nine of ten, but about one magnetic run in fifty ended in another state."}, "notes": ["A learned potential took the relaxation's first steps, and DFT finished it. No distortion of lower symmetry was looked for, except any that an order of spins or orbitals brings, so the crystal may be unstable against one.", "The hull is built from a list of measured and predicted phases of these elements, in the same method. Most of those were relaxed by a learned potential and then loosely by DFT, which in a few left the potential's cell as it was.", "The states at the Fermi level are averaged over about 0.1 eV.", "The formation energy is relative to bcc Ba, fcc Sr (ferromagnetic in r²SCAN, unlike the real metal; the moments lower that metal by about 8 meV per Sr atom), fcc Al and diamond Ge.", "Our list of phases has no other structure of this formula, so none was compared."], "values": {"formation_energy_eV_per_atom": -0.589, "energy_above_hull_meV_per_atom": 3, "cohesive_energy_eV_per_atom": 3.56, "band_gap_eV": 0.0, "states_at_fermi_level_per_eV_per_atom": 0.31, "unenhanced_sommerfeld_coefficient_mJ_per_K2_per_mol_of_atoms": 0.73, "density_g_per_cm3": 4.33, "volume_Å3_per_atom": 30.74, "magnetic_order": "none", "dimensions_of_bonding": 3, "is_polar": false, "nearest_neighbours_Å": {"Al–Al": 2.53, "Al–Ge": 2.56, "Ba–Ge": 3.45, "Sr–Al": 3.53}, "neighbours": {"Ba": "5 Ge (4 at 3.45 and 1 at 3.68 Å), 2 Al at 3.47 Å, 6 Ba (4 at 4.24 and 2 at 4.30 Å) and 2 Sr at 4.26 Å", "Sr": "8 Al at 3.53 Å, 4 Ge at 3.65 Å, 4 Ba at 4.26 Å and 2 Sr at 4.30 Å", "Al": "1 Al at 2.53 Å, 2 Ge at 2.56 Å, 2 Ba at 3.47 Å and 4 Sr at 3.53 Å", "Ge": "2 Al at 2.56 Å (114° apart), 5 Ba (4 at 3.45 and 1 at 3.68 Å) and 2 Sr at 3.65 Å"}, "lowest_mixture_of_other_formulas": [{"formula": "Ba3Al2Ge2", "space_group": "Immm", "share_of_atoms": 0.667, "formation_energy_eV_per_atom": -0.586, "structure_is_from": "the Materials Project"}, {"formula": "Sr3Al2Ge2", "space_group": "Immm", "share_of_atoms": 0.333, "formation_energy_eV_per_atom": -0.602, "structure_is_from": "the Materials Project"}], "energy_above_that_mixture_meV_per_atom": 3}, "structure": {"cell": {"a": 4.301, "b": 4.997, "c": 20.025}, "sites": [["Ba", "4i", 0, 0, 0.1835], ["Sr", "2b", 0, 0.5, 0.5], ["Al", "4j", 0.5, 0, 0.4367], ["Ge", "4i", 0, 0, 0.3672]], "relaxed_in": "r²SCAN", "before_relaxation": {"source": "a calculated one from the Open Quantum Materials Database", "space_group": "Immm", "cell": {"a": 4.313, "b": 5.056, "c": 19.911}, "sites": [["Ba", "4i", 0, 0, 0.1843], ["Sr", "2b", 0, 0.5, 0.5], ["Al", "4j", 0.5, 0, 0.4357], ["Ge", "4i", 0, 0, 0.3647]]}}, "notes_on_the_results": {"notes": ["No moments survive from a start with parallel spins."]}, "run_times": {"relaxation_and_ground_state": ["The learned potential PET-MAD, first guess at the structure, which DFT may not use (7 atoms): 13 s on 4 vCPUs (AMD EPYC).", "r²SCAN single point, 4 runs (7 atoms): from 9 s (160 k-points, spin-polarised, light settings) to 18 s (480 k-points) on 4 vCPUs (AMD EPYC), summing to 48 s.", "r²SCAN relaxation (7 atoms, 240 k-points, 5 steps): 11 s on 16 vCPUs (AMD EPYC).", "r²SCAN single point with band energies (7 atoms, 200 k-points, bands at 220 k-points): 13 s on 16 vCPUs (AMD EPYC).", "Together these used 10 vCPU-minutes."]}}